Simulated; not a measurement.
{"reaction": "[In(H₂O)₆]³⁺ + C₄H₄O₅²⁻ ⇌ [In(C₄H₄O₅)(H₂O)₃]⁺ + 3 H₂O", "what": "Binding of C₄H₄O₅²⁻, to give In(III) with 1 × L-malate, at a net charge of +1", "ligand": {"name": "L-malate", "as_a_neutral_molecule": "C₄H₆O₅", "SMILES_without_its_movable_protons,_and_with_its_donors_numbered": "[O-:1][C@@H](CC([O-:4])=[O:5])C([O-:2])=[O:3]"}, "about": "An equilibrium in water at 25 °C and infinite dilution, of the sort that decides what wet etches, cleans and polishes dissolve and keep in solution. A complex here has one central atom, and is given in its lowest form found, with whatever number of bound waters that has. Ions and ligands are crossed to fill series, so many of these species would really precipitate, polymerise or react further, or form too slowly to be seen, and none of that is considered.", "series": ["Binding of C₄H₄O₅²⁻, to give M(III) with 1 × L-malate, at a net charge of +1", "Binding of L, with a charge of −2, to give In(III) with 1 × L, at a net charge of +1", "Binding of C₄H₄O₅²⁻, to give In(III) with n × L-malate, at a net charge of +3 − 2n"], "method": {"solvent": "There are two models of the water, both inside a continuum. The fuller one gives each solute 12 explicit outer waters, beyond any that are bound to its centre. The other has no outer waters. The continuum has no hydrogen bonds, and hydrates small or highly charged ions too weakly, so without outer waters a reaction that neutralises charge is often too favourable by many powers of ten.", "structures": "The learned potential OrbMol-v2, with a cheap continuum and corrections from DFT, searched the number of bound waters, the donors, the protons' places, the shape and the conformation. The lowest forms were then relaxed in B3LYP-D4 by PySCF, in C-PCM water with SMD's radii, with def2-SVP on H to F, def2-TZVP on heavier atoms (less the main groups' f functions), and diffuse functions on N, chalcogens and halogens. They were ranked by their free energy in ωB97M-V, the main method, less 8 kJ/mol for each bound water, which is our estimate of its gain from outer waters. The lowest was given outer waters, as were any close second and any likely form with one or two more bound waters, which may last only among outer ones. The lowest of those was then taken, by that method and the potential's vibrations, or by DFT's own where those were in doubt. It's used in every method. The model with no outer waters uses the form from which that cluster was begun, which needn't be its own lowest. Except under its clusters, a species is described below as it is with no outer waters.", "outer_waters": "The learned potential searched about 250 arrangements of the outer waters on that form, and B3LYP-D4 relaxed the whole of the likeliest cluster in which the solute keeps its protons and ligands. Its vibrations are from one-sided differences of DFT's forces, less the potential's estimate of their anharmonic error. A solute X has the chemical potential of X(H₂O)₁₂, less that of (H₂O)₁₂ at a twelfth of the liquid's concentration. One minimum so stands for the liquid's many arrangements. Bound waters may come off as it relaxes, which leaves more than 12 outer ones, and those further ones are subtracted at water's own chemical potential. The solute's conformation isn't searched again among the waters, so it may keep an inner hydrogen bond that they would really open. A free ligand, or an ion with only water's ligands, usually has the mean of two or three independent searches. Any CCSD(T) value with outer waters is ωB97M-V's, plus what CCSD(T) changes in the reaction without them, in which each proton is for this counted as H₃O⁺ less H₂O. There is none if a species has another form among the waters.", "free_energies": "All methods share the terms for nuclear motion: a rigid rotor with B3LYP-D4's unscaled harmonic vibrations, from differences of its forces, with Grimme's free-rotor entropy for modes under about 100 cm⁻¹. Small imaginary wavenumbers, which waters' nearly free turns often give, count as real. The terms include the spin's multiplicity and the symmetry number, which for a complex and its clusters is that of its donors on the nearest ideal polyhedron, halved if it's chiral and its ligand isn't. A linear complex has the whole molecule's, if that is larger. Other forms, conformers and orbital degeneracy aren't counted. Solutes are at 1 mol/L, and water is the pure liquid.", "energies": "Final energies are single points by PySCF, in the def2-TZVPD basis with density fitting, in SMD's continuum of water at 25 °C, with SMD18's radii for Br and I and at least 2 Å for each metal. Elements past Kr have def2's scalar-relativistic core potentials, and there is no other relativity, no spin–orbit coupling and no counterpoise correction. The second continuum is C-PCM, with 1.2 times the van der Waals radii (1.32 Å for H, and at least 2.4 Å for metals) and no surface tensions. The values in a vacuum are on the same structures. There most ions with two or more negative charges don't bind their last electrons, which only the basis holds in. CCSD(T) is a composite estimate of its basis limit in a vacuum, with ωB97M-V's solvation energy added: Hartree–Fock in quadruple zeta, MP2's correlation extrapolated from triple and quadruple zeta (both by PySCF), and Psi4's DLPNO-CCSD(T) less its local MP2 in triple zeta, with its normal cut-offs, but for a tight one on pairs and looser ones on triples. The bases are jun-cc-pV(n+d)Z for H, B to F and Al to Cl, cc-pwCVnZ for the d block, and aug-cc-pwCVnZ less its highest diffuse shell for the heavier p block, with core potentials from Cu on. The d block's outer cores and the heavier p block's d shells are correlated, and other cores are frozen. On 14 small reactions of ours, the local approximation was 0.014 eV (0.6% of their mean size) from canonical CCSD(T) on average, and at most 0.04 eV (3%), and bound every complex a little too weakly.", "water": "With outer waters, a water molecule's chemical potential is the step from (H₂O)₁₂ to (H₂O)₁₃, by the means of about 16 searches of each. Without them, it's that of one molecule in the continuum, at 55.34 mol/L.", "properties": "Charges, spins and Wiberg's bond orders are of ωB97M-V's orbitals in SMD, in intrinsic atomic orbitals that are built on the free atoms' Hartree–Fock orbitals. The frontier levels are that calculation's too, where the lowest empty one is often a diffuse state, and the dipole is about the centre of mass.", "tests": "Of 464 species that were searched again with twice the starts, 13 came out over 14 kJ/mol lower with outer waters, which is 2.5 powers of ten in a constant, and 13 as much higher. The largest fall was 25 kJ/mol. Of 925 searches of outer waters on ions that had several, 1 ended over 25 kJ/mol above their middle one, or the lower of two. Such a stray is left out, but wouldn't be noticed in a complex with a ligand, which nearly always has only one. In 189 reactions with no outer waters, ωB97M-V/def2-QZVPPD was 2.9 kJ/mol from the main method on average (4.2% of their free energies' mean size). In 189 reactions with no outer waters, ωB97M-V by Psi4 was 0.9 kJ/mol from the main method on average (1.3% of their free energies' mean size).", "runs": "The runs below include those on rival forms, whose warnings needn't apply to the forms that are used."}, "results": [{"model": "with 12 outer waters", "equation": "[In(H₂O)₆]³⁺ + C₄H₄O₅²⁻ ⇌ [In(C₄H₄O₅)(H₂O)₃]⁺ + 3 H₂O", "known_error": "Against 553 binding constants that were measured, or follow from measured constants, ωB97M-V's values with 12 outer waters were 2.5 powers of ten off on average (50% of their mean size), with a mean error of +1.8. The other methods' average misses were: PBE0-D3(BJ) 3.3, r²SCAN-D4 2.9, CCSD(T) 2.5 (on 131). Between like-charged cases that differ only in the ion or the ligand, the 2741 changes were off by 67% of their measured mean size, and 92% of the 1754 of a power of ten or more had the right sign. Within one oxidation state, the 2708 changes were off by 67% of their measured mean size, and 92% of the 1736 of a power of ten or more had the right sign. The check of ωB97M-V, whose marks were 2 powers of ten, 50% and 85%, was missed. For the 80 with a ligand that we class, like this one, as binding by three or more donors, the mean error was +6.2, with a standard deviation of 4.0. For the 22 with this case's charges, the mean error was +1.6, with a standard deviation of 1.7. For the 17 with this ion, the mean error was +0.4, with a standard deviation of 2.4. Too few have this ligand to give an error for those.", "scatter": "Independent searches of one solute's outer waters scatter by about 6 kJ/mol, which here is a standard deviation of about 1.4 in the value.", "log₁₀ K of binding": {"ωB97M-V": 8.9, "PBE0-D3(BJ)": 10.2, "r²SCAN-D4": 9.5, "CCSD(T)": 11.7}, "agreement": "The 4 methods agree in sign, and span 2.8, or 31% of ωB97M-V's value. They share the structures and the model of the water, whose errors aren't in that spread."}, {"model": "with no outer waters", "equation": "[In(H₂O)₆]³⁺ + C₄H₄O₅²⁻ ⇌ [In(C₄H₄O₅)(H₂O)₃]⁺ + 3 H₂O", "known_error": "Against 553 binding constants that were measured, or follow from measured constants, ωB97M-V's values with no outer waters were 9.3 powers of ten off on average (185% of their mean size), with a mean error of +9.3. The other methods' average misses were: PBE0-D3(BJ) 10.0, r²SCAN-D4 10.1, LC-ωPBE-D3(BJ) 10.4, CCSD(T) 9.1 (on 188). Between like-charged cases that differ only in the ion or the ligand, the 2741 changes were off by 121% of their measured mean size, and 93% of the 1754 of a power of ten or more had the right sign. Within one oxidation state, the 2708 changes were off by 120% of their measured mean size, and 93% of the 1736 of a power of ten or more had the right sign. The check of ωB97M-V, whose marks were 2 powers of ten, 50% and 85%, was missed. For the 80 with a ligand that we class, like this one, as binding by three or more donors, the mean error was +16.8, with a standard deviation of 9.9. For the 22 with this case's charges, the mean error was +14.4, with a standard deviation of 6.3. For the 17 with this ion, the mean error was +11.2, with a standard deviation of 5.1. Too few have this ligand to give an error for those.", "log₁₀ K of binding": {"ωB97M-V": 19.6, "PBE0-D3(BJ)": 19.6, "r²SCAN-D4": 19.3, "LC-ωPBE-D3(BJ)": 20.4, "CCSD(T)": 22.4}, "agreement": "The 5 methods agree in sign, and span 3.1, or 16% of ωB97M-V's value. They share the structures and the model of the water, whose errors aren't in that spread.", "in_another_continuum": {"ωB97M-V in C-PCM": 31.2}}], "free_energy's_parts_kJ_per_mol": {"ωB97M-V energy in a vacuum": -2225.3, "ωB97M-V SMD solvation": 2150.7, "B3LYP-D4 nuclear motion, with spin and symmetry": -37.2, "total with no outer waters": -111.8, "ωB97M-V change to the model with outer waters": 61.1, "total with 12 outer waters": -50.7}, "species": [{"species": "[In(H₂O)₆]³⁺", "spin": "singlet", "coordination_number": 6, "shape": "octahedral", "bonds_to_the_centre": [{"donor": "H₂O", "B3LYP-D4_lengths_Å": [2.191, 2.192, 2.193, 2.193, 2.197, 2.199], "ωB97M-V_bond_orders": [0.33, 0.33, 0.33, 0.33, 0.33, 0.33]}], "ωB97M-V_charges_e": {"In": 1.79, "H₂O, on average": 0.2}, "most_positive_proton": {"on": "O", "ωB97M-V_charge_e": 0.451, "B3LYP-D4_bond_length_Å": 0.974}, "ωB97M-V_levels_eV": {"highest filled": -13.05, "lowest empty": -0.287}, "ωB97M-V_dipole_D": 6.04, "ωB97M-V_SMD_solvation_energy_kJ_per_mol": -1974.4, "CCSD_T1_diagnostic": 0.0109, "B3LYP-D4_zero_point_energy_kJ_per_mol": 389.9, "symmetry_number": 24, "searched": {"relaxations by the learned potential": 264, "constitutions ranked by DFT": 9, "forms that DFT began to relax": 6}, "other_forms": [{"form": "[In(H₂O)₇]³⁺", "spin": "singlet", "shape": "capped trigonal prismatic", "donors": {"H₂O": 7}, "free_energy_above_it_with_no_outer_waters_kJ_per_mol": {"ωB97M-V": 15.3, "PBE0-D3(BJ)": 21.7, "r²SCAN-D4": 11.4, "LC-ωPBE-D3(BJ)": 23.9}}, {"form": "[In(H₂O)₈]³⁺", "spin": "singlet", "shape": "square antiprismatic", "donors": {"H₂O": 8}, "free_energy_above_it_with_no_outer_waters_kJ_per_mol": {"ωB97M-V": 23.5, "PBE0-D3(BJ)": 35.5, "r²SCAN-D4": 18.6, "LC-ωPBE-D3(BJ)": 40.1}}], "forms_compared_with_outer_waters": {"about": "Each is from its own search, and as DFT left it. Their free energies are by ωB97M-V and the learned potential's vibrations, and are unsure by about 10 kJ/mol. ", "forms": [{"form": "[In(H₂O)₆]³⁺", "spin": "singlet", "shape": "octahedral", "donors": {"H₂O": 6}, "free_energy_kJ_per_mol": 0}, {"form": "[In(H₂O)₈]³⁺", "spin": "singlet", "shape": "dodecahedral", "donors": {"H₂O": 8}}]}, "its_clusters_with_outer_waters": [{"hydrogen_bonds_given_to_the_outer_waters": 12, "hydrogen_bonds_taken_from_them": 3, "ωB97M-V_charge_on_them_e": 0.91, "B3LYP-D4_bonds_to_the_centre_Å": {"H₂O": [2.196, 2.199, 2.2, 2.203, 2.204, 2.215]}, "ωB97M-V_chemical_potential_less_that_with_no_outer_waters_kJ_per_mol": -68.6}, {"hydrogen_bonds_given_to_the_outer_waters": 12, "hydrogen_bonds_taken_from_them": 2, "ωB97M-V_charge_on_them_e": 0.98, "B3LYP-D4_bonds_to_the_centre_Å": {"H₂O": [2.168, 2.185, 2.198, 2.198, 2.219, 2.233]}, "ωB97M-V_chemical_potential_less_that_with_no_outer_waters_kJ_per_mol": -74.7}]}, {"species": "C₄H₄O₅²⁻", "spin": "singlet", "the_ligands'_movable_protons_are_on": {"alcohol O": 1}, "most_positive_proton": {"on": "O", "ωB97M-V_charge_e": 0.385, "B3LYP-D4_bond_length_Å": 0.98}, "ωB97M-V_most_negative_donor's_charge_e": -0.79, "ωB97M-V_levels_eV": {"highest filled": -9.308, "lowest empty": 1.09}, "ωB97M-V_dipole_D": 3.15, "ωB97M-V_SMD_solvation_energy_kJ_per_mol": -828.4, "CCSD_T1_diagnostic": 0.0168, "B3LYP-D4_zero_point_energy_kJ_per_mol": 221.4, "symmetry_number": 1, "searched": {"relaxations by the learned potential": 220, "constitutions ranked by DFT": 3, "forms that DFT began to relax": 3}, "its_clusters_with_outer_waters": [{"hydrogen_bonds_given_to_the_outer_waters": 0, "hydrogen_bonds_taken_from_them": 8, "ωB97M-V_charge_on_them_e": -0.61, "ωB97M-V_chemical_potential_less_that_with_no_outer_waters_kJ_per_mol": -26.5}, {"hydrogen_bonds_given_to_the_outer_waters": 0, "hydrogen_bonds_taken_from_them": 10, "ωB97M-V_charge_on_them_e": -0.67, "ωB97M-V_chemical_potential_less_that_with_no_outer_waters_kJ_per_mol": -29.2}, {"hydrogen_bonds_given_to_the_outer_waters": 0, "hydrogen_bonds_taken_from_them": 8, "ωB97M-V_charge_on_them_e": -0.6, "ωB97M-V_chemical_potential_less_that_with_no_outer_waters_kJ_per_mol": -18.8}]}, {"species": "[In(C₄H₄O₅)(H₂O)₃]⁺", "spin": "singlet", "coordination_number": 6, "shape": "octahedral", "opposite_each_other": ["H₂O and alcohol OH of C₄H₄O₅", "H₂O and carboxyl O (like atom 2) of C₄H₄O₅", "H₂O and carboxyl O (like atom 4) of C₄H₄O₅"], "bonds_to_the_centre": [{"donor": "carboxyl O (like atom 4) of C₄H₄O₅", "B3LYP-D4_lengths_Å": [2.128], "ωB97M-V_bond_orders": [0.41]}, {"donor": "carboxyl O (like atom 2) of C₄H₄O₅", "B3LYP-D4_lengths_Å": [2.147], "ωB97M-V_bond_orders": [0.39]}, {"donor": "alcohol OH of C₄H₄O₅", "B3LYP-D4_lengths_Å": [2.256], "ωB97M-V_bond_orders": [0.26]}, {"donor": "H₂O", "B3LYP-D4_lengths_Å": [2.199, 2.202, 2.211], "ωB97M-V_bond_orders": [0.32, 0.32, 0.31]}], "ωB97M-V_charges_e": {"In": 1.67, "C₄H₄O₅": -1.26, "H₂O, on average": 0.2}, "the_ligands'_movable_protons_are_on": {"alcohol O, bound to the centre": 1}, "most_positive_proton": {"on": "O", "ωB97M-V_charge_e": 0.449, "B3LYP-D4_bond_length_Å": 0.974}, "ωB97M-V_levels_eV": {"highest filled": -10.316, "lowest empty": 0.056}, "ωB97M-V_dipole_D": 26.18, "ωB97M-V_SMD_solvation_energy_kJ_per_mol": -559.7, "CCSD_T1_diagnostic": 0.0155, "B3LYP-D4_zero_point_energy_kJ_per_mol": 425.3, "symmetry_number": 1, "searched": {"relaxations by the learned potential": 264, "constitutions ranked by DFT": 32, "forms that DFT began to relax": 9}, "other_forms": [{"form": "[In(C₄H₄O₅)(H₂O)₄]⁺", "spin": "singlet", "shape": "pentagonal bipyramidal", "donors": {"alcohol OH of C₄H₄O₅": 1, "carboxyl O (like atom 4) of C₄H₄O₅": 1, "carboxyl O (like atom 2) of C₄H₄O₅": 1, "H₂O": 4}, "the_ligands'_movable_protons_are_on": {"alcohol O, bound to the centre": 1}, "free_energy_above_it_with_no_outer_waters_kJ_per_mol": {"ωB97M-V": 9.7, "PBE0-D3(BJ)": 15.9, "r²SCAN-D4": 7.1, "LC-ωPBE-D3(BJ)": 17.8}}, {"form": "[In(C₄H₅O₅)(OH)(H₂O)₄]⁺", "spin": "singlet", "shape": "octahedral", "donors": {"carboxyl O (like atom 4) of C₄H₅O₅": 1, "OH": 1, "H₂O": 4}, "the_ligands'_movable_protons_are_on": {"alcohol O": 1, "carboxyl O (like atom 2)": 1}, "free_energy_above_it_with_no_outer_waters_kJ_per_mol": {"ωB97M-V": 26.1, "PBE0-D3(BJ)": 24.9, "r²SCAN-D4": 18.7, "LC-ωPBE-D3(BJ)": 36.7}}], "B3LYP-D4_harmonic_wavenumbers_cm⁻¹": "62i 13 41 60 70 74 99 112 114 130 144 158 178 227 244 282 314 347 359 360 383 420 473 480 488 494 540 547 605 655 690 692 694 720 836 872 904 956 1025 1068 1190 1222 1299 1322 1348 1370 1400 1416 1578 1582 1583 1632 1681 3058 3122 3123 3714 3716 3718 3728 3788 3788 3789", "B3LYP-D4_atoms_Å": "In 0.000 0.000 0.000; O 0.880 0.593 1.991; C 2.302 0.369 1.860; C 2.664 -1.112 2.009; C 2.033 -2.146 1.072; O 1.013 -1.842 0.332; O 2.509 -3.288 1.077; C 2.738 0.954 0.504; O 1.843 1.016 -0.426; O 3.910 1.305 0.361; H 2.815 0.939 2.646; H 3.757 -1.215 1.937; H 2.396 -1.426 3.032; O -1.881 -0.923 0.679; O -1.117 1.900 -0.169; O -0.463 -0.502 -2.090; H -2.072 1.844 0.013; H -0.293 0.209 -2.734; H -2.508 -0.333 1.132; H -0.774 2.614 0.399; H -1.762 -1.696 1.260; H -1.377 -0.798 -2.250; H 0.533 0.169 2.796", "forms_compared_with_outer_waters": {"about": "Each is from its own search, and as DFT left it. Their free energies are by ωB97M-V and the learned potential's vibrations, and are unsure by about 10 kJ/mol. ", "forms": [{"form": "[In(C₄H₄O₅)(H₂O)₃]⁺", "spin": "singlet", "shape": "octahedral", "donors": {"alcohol OH of C₄H₄O₅": 1, "carboxyl O (like atom 4) of C₄H₄O₅": 1, "carboxyl O (like atom 2) of C₄H₄O₅": 1, "H₂O": 3}, "the_ligands'_movable_protons_are_on": {"alcohol O, bound to the centre": 1}, "free_energy_kJ_per_mol": 0}, {"form": "[In(C₄H₄O₅)(H₂O)₄]⁺", "spin": "singlet", "shape": "capped trigonal prismatic", "donors": {"alcohol OH of C₄H₄O₅": 1, "carboxyl O (like atom 4) of C₄H₄O₅": 1, "carboxyl O (like atom 2) of C₄H₄O₅": 1, "H₂O": 4}, "the_ligands'_movable_protons_are_on": {"alcohol O, bound to the centre": 1}, "free_energy_kJ_per_mol": 2}, {"form": "[In(C₄H₅O₅)(OH)(H₂O)₄]⁺", "spin": "singlet", "shape": "octahedral", "donors": {"carboxyl O (like atom 4) of C₄H₅O₅": 1, "OH": 1, "H₂O": 4}, "the_ligands'_movable_protons_are_on": {"alcohol O": 1, "carboxyl O (like atom 2)": 1}, "free_energy_kJ_per_mol": 28}]}, "its_clusters_with_outer_waters": [{"hydrogen_bonds_given_to_the_outer_waters": 6, "hydrogen_bonds_taken_from_them": 3, "ωB97M-V_charge_on_them_e": 0.48, "B3LYP-D4_bonds_to_the_centre_Å": {"carboxyl O (like atom 2) of C₄H₄O₅": [2.174], "carboxyl O (like atom 4) of C₄H₄O₅": [2.184], "alcohol OH of C₄H₄O₅": [2.234], "H₂O": [2.154, 2.164, 2.187]}, "ωB97M-V_chemical_potential_less_that_with_no_outer_waters_kJ_per_mol": -62.5}], "the_first_cluster's_B3LYP-D4_atoms_Å": "In 0.000 0.000 0.000; O 1.138 -0.677 1.799; C 2.526 -0.704 1.434; C 2.903 -2.004 0.709; C 2.015 -2.435 -0.451; O 1.084 -1.678 -0.882; O 2.230 -3.556 -0.974; C 2.853 0.547 0.593; O 1.870 1.107 -0.029; O 4.021 0.936 0.535; H 3.133 -0.631 2.347; H 3.933 -1.922 0.326; H 2.916 -2.829 1.434; O -1.755 -1.221 0.461; O -1.073 1.603 0.981; O -0.493 0.385 -2.061; H -1.862 1.922 0.446; H -0.848 1.287 -2.307; H -2.529 -0.994 -0.081; H -0.530 2.426 1.171; H -1.620 -2.226 0.383; H -0.992 -0.361 -2.503; H 0.824 -1.597 2.134; O -1.275 -3.750 0.363; H -0.941 -3.974 -0.539; H -2.031 -4.356 0.555; O 1.283 3.518 -1.169; H 2.004 4.019 -1.578; H 1.675 2.663 -0.870; O -3.369 -5.420 0.935; H -3.208 -5.929 1.745; H -4.189 -4.933 1.113; O -1.110 2.917 -2.442; H -0.256 3.240 -2.067; H -1.191 3.296 -3.350; O 0.333 3.817 1.386; H 0.699 3.921 0.475; H -0.250 4.581 1.518; O 2.247 -4.790 3.048; H 1.935 -5.577 3.519; H 2.600 -5.124 2.185; O -1.591 -1.801 -3.108; H -1.092 -2.588 -2.786; H -2.507 -1.956 -2.830; O -0.214 -4.057 -2.153; H -0.246 -4.902 -2.625; H 0.726 -3.932 -1.868; O 3.251 -5.538 0.607; H 2.916 -4.837 -0.004; H 2.887 -6.368 0.263; O 0.268 -2.973 2.546; H 0.981 -3.634 2.733; H -0.226 -3.331 1.773; O -1.346 3.961 -4.972; H -2.237 4.296 -5.164; H -1.186 3.292 -5.657; O -3.012 2.578 -0.528; H -3.653 1.920 -0.836; H -2.428 2.761 -1.306"}], "run_times": ["a search by a learned potential (OrbMol-v2, with a cheap continuum), with single points by B3LYP-D4 in C-PCM water in PySCF, 2 runs (3 to 25 atoms): 18 to 179 s each on 8 vCPUs (AMD EPYC).", "relaxation of the likeliest forms by B3LYP-D4 in C-PCM water, in PySCF, 2 runs (19 to 25 atoms): 99 to 591 s each on 8 vCPUs (AMD EPYC, Intel Xeon).", "a search by a learned potential (OrbMol-v2, with a cheap continuum), with single points and forces by B3LYP-D4 in C-PCM water in PySCF (25 atoms): 411 s on 8 vCPUs (AMD EPYC).", "relaxation of the likeliest forms by B3LYP-D4 in C-PCM water, in PySCF, 2 runs (3 to 13 atoms): 17 to 123 s each on 4 vCPUs (AMD EPYC).", "vibrations by B3LYP-D4 in C-PCM water, in PySCF, 2 runs (3 to 13 atoms): 5 to 327 s each on 4 vCPUs (AMD EPYC).", "def2-TZVPD single points in PySCF, in four functionals in SMD water, and in ωB97M-V also in C-PCM and a vacuum, 9 runs (3 to 25 atoms): 11 to 1,196 s each on 4 vCPUs (AMD EPYC, Intel Xeon).", "vibrations by B3LYP-D4 in C-PCM water, in PySCF, 6 runs (19 to 29 atoms): 238 to 1,892 s each on 16 vCPUs (AMD EPYC, Intel Xeon).", "a search of outer waters by a learned potential (OrbMol-v2, with a cheap continuum), 10 runs (49 to 65 atoms): 778 to 2,034 s each on 32 vCPUs (AMD EPYC, Intel Xeon).", "relaxation with outer waters by B3LYP-D4 in C-PCM water, in PySCF, 8 runs (49 to 61 atoms): 631 to 1,228 s each on 16 vCPUs (AMD EPYC, Intel Xeon).", "def2-TZVPD single points in PySCF, in three functionals in SMD water, 5 runs (49 to 55 atoms): 929 to 1,727 s each on 16 vCPUs (AMD EPYC, Intel Xeon).", "def2-TZVPD single points in PySCF, in three functionals in SMD water, 5 runs (59 to 65 atoms): 846 to 2,329 s each on 32 vCPUs (AMD EPYC, Intel Xeon).", "vibrations with outer waters by B3LYP-D4 in C-PCM water, in PySCF, 13 runs (49 to 59 atoms): 943 to 2,172 s each on 32 vCPUs (AMD EPYC, Intel Xeon).", "a search by a learned potential (OrbMol-v2, with a cheap continuum), with single points by B3LYP-D4 in C-PCM water in PySCF (13 atoms): 95 s on 16 vCPUs (AMD EPYC).", "a search by a learned potential (OrbMol-v2, with a cheap continuum), with single points and forces by B3LYP-D4 in C-PCM water in PySCF (32 atoms): 999 s on 16 vCPUs (AMD EPYC).", "relaxation of the likeliest forms by B3LYP-D4 in C-PCM water, in PySCF (32 atoms): 740 s on 16 vCPUs (AMD EPYC).", "def2-TZVPD single points in PySCF, in four functionals in SMD water, and in ωB97M-V also in C-PCM and a vacuum, 3 runs (26 to 32 atoms): 678 to 1,281 s each on 8 vCPUs (AMD EPYC, Intel Xeon).", "relaxation with outer waters by B3LYP-D4 in C-PCM water, in PySCF, 2 runs (62 to 65 atoms): 979 to 1,076 s each on 32 vCPUs (AMD EPYC)."]}